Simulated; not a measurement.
{"formula": "BaCa5Te6", "space_group": "C2/m", "property": "point defect", "of": {"defect": "La on Ca's site", "site": ["Ca", "4g", 0, 0.3323, 0]}, "method": {"name": "DD-RSH-CAM supercell at one k-point, with the atoms held where r²SCAN+rVV10 left them after a search in PBEsol, and corrected for its size", "program": "VASP 6.6.1, with our DFT code for the band gap and the permittivities, and pydefect 0.10.1 for the correction", "known_error": "Seventeen donors' levels were 0.19 eV from measured ones on average, but the six deeper than 0.1 eV were 0.4 off and the worst 1.7."}, "notes": ["Charges from +1 to −3 were calculated, in a supercell of 48 atoms whose images lie 12.1 Å apart. There, at one mean-value k-point, away from Γ, VASP relaxed 22 defect structures with PBEsol, and then, with r²SCAN+rVV10, the best at each charge that the defect held. A relaxation stops, often at its first step in the second functional, once it is predicted to gain under 4 meV more in the first or 8 meV in the second, and that gain is counted. One that runs out of steps may have up to 50 meV left. The size correction (after Kumagai and Oba) uses a static permittivity of 11.7 to 12.0 by axis. Of three sites it is on the one that is lowest at a charge of +1, by 0.01 and 0.02 eV in PBEsol. Its other charges were started only there, and on another site its levels may differ.", "Only the nearest neighbours are listed, so longer bonds may be left out.", "The remaining notes are on the crystal's structure and ground state.", "The gap in r²SCAN+rVV10 is typically 20 to 30% too narrow, by our tests.", "With spin–orbit coupling a gap in r²SCAN+rVV10 is usually too narrow, so it needn't be nearer the real one than the gap without."], "caution": "Some of these results are doubtful; see the notes after them.", "structure": {"cell": {"a": 7.926, "b": 13.724, "c": 7.918, "beta": 109.57}, "sites": [["Ba", "2a", 0, 0, 0], ["Ca", "2d", 0, 0.5, 0.5], ["Ca", "4g", 0, 0.3323, 0], ["Ca", "4h", 0, 0.1632, 0.5], ["Te", "4i", 0.2622, 0, 0.7416], ["Te", "8j", 0.2391, 0.3257, 0.7414]], "relaxed_in": "r²SCAN+rVV10", "starting_structure": "a calculated one from the Alexandria database"}, "values": {"host_band_gap_eV": 2.68, "stable_charges": [1, 0], "further_charges_may_be_stable": true, "transition_levels": [{"charges": "+1/0", "above_valence_band_eV": 2.42, "below_conduction_band_eV": 0.26}]}, "ground_state": {"method": "r²SCAN+rVV10", "program": "our DFT code", "energy_above_hull_meV_per_atom": 25, "magnetic_order": "none"}, "notes_on_the_results": {"notes": ["VASP then ran DD-RSH-CAM on four of the defect's structures and on the perfect cell, with the atoms held. Those are the states that were stable in r²SCAN or might become so, with any other spin that lay lowest in PBEsol but that neither of the two could hold, and the hybrid hasn't tested any other charge. The valence-band top is the perfect cell's highest level, moved by r²SCAN's step from its k-point to the true top, and the gap of 2.7 eV is DD-RSH-CAM's by our DFT code. These values leave out spin–orbit coupling, which narrows the ground state's gap by 0.26 eV. DD-RSH-CAM's share of exact exchange falls from 100% at short range to 17% at long range, which is the inverse of the crystal's electronic permittivity, and is half way between at 0.4 Å.", "As the Fermi level rises through the gap, the defect's charge goes from +1 to 0. (+1/0) lies 2.42 eV above the valence-band top and 0.26 eV below the conduction-band bottom. No negative state was found to be stable in the gap (though the crossing (0/−1) lies only 0.06 eV inside the conduction band).", "Counting from the valence-band top, the study from r²SCAN+rVV10's energies, in HSE06's gap of 2.3 eV, has (+1/0) shallow, about 0.036 eV from the conduction-band bottom by a hydrogen-like model.", "At a charge of +1, it has 6 Te at 3.22 to 3.26 Å, where Ca had 6 Te at 3.22 Å. At a charge of 0, with one unpaired electron and 54% of the atoms' spin on one La, it has 6 Te at 3.26 Å, where Ca had 6 Te at 3.22 Å.", "Where La has a partly filled d or f shell, its levels are less sure, since its structures and spins come from semilocal functionals, and a hybrid too can misplace such a shell. At a charge of −1 the extra electrons spread widely from each of the search's usual starting structures that settled in PBEsol, whose conduction band lies too low. So four distorted starting structures were relaxed again at a k-point where that band lies 0.35 eV higher. None gave a settled structure with those electrons localised in the gap. A DX centre isn't ruled out."]}, "run_times": {"this_property": ["Our DFT code, r²SCAN DFPT permittivity and Born charges with their ground state (12 atoms, 36 k-points, further k-points of its own for the field's response): 49 s on 16 vCPUs (AMD EPYC).", "Our DFT code, RPA@r²SCAN dielectric matrix at one q-point with its ground state (12 atoms, 1 k-point, 1,693 empty bands, 150 eV screening cutoff): 42 s on 16 vCPUs (Intel Xeon).", "Our DFT code, DD-RSH-CAM single point (12 atoms, 3×3×3 k-mesh): 2.4 min on 16 vCPUs (Intel Xeon).", "Our DFT code, DD-RSH-CAM's screened stand-in single point with band energies, 2 runs (12 atoms, 3×3×3 k-mesh): 3.0 min (bands at 1 k-point) and 3.1 min (bands at 3 k-points) on 16 vCPUs (Intel Xeon).", "Our DFT code, r²SCAN single point, 2 runs (12 atoms): 14 s (3×3×3 k-mesh) and 36 s (96 k-points) on 4 vCPUs (AMD EPYC).", "Our DFT code, r²SCAN single point with band energies, 2 runs (12 atoms, 3×3×3 k-mesh): 14 s (bands at 52 k-points) and 16 s (bands at 80 k-points) on 16 vCPUs (AMD EPYC).", "Our DFT code, r²SCAN single point with band energies (12 atoms, 3×3×3 k-mesh, bands at 26 k-points): 26 s on 4 vCPUs (AMD EPYC).", "Our DFT code, HSE06 single point with band energies, 2 runs (12 atoms, 3×3×3 k-mesh): 2.3 min (bands at 1 k-point) and 3.0 min (bands at 3 k-points) on 16 vCPUs (Intel Xeon).", "Our DFT code, r²SCAN single point with band energies (12 atoms, 60 k-points, bands at 4 k-points): 8 s on 4 vCPUs (AMD EPYC).", "Our DFT code, r²SCAN DFPT Γ-point phonons, permittivity and Born charges with their ground state (12 atoms, 36 k-points, further k-points of its own for the field's response): 2.3 min on 16 vCPUs (Intel Xeon).", "pydefect, finite-size charge corrections, 30 runs: 1 to 3 s each on 4 vCPUs (AMD EPYC), summing to 57 s.", "Its runs, timed or not, include those on the perfect crystal, and the semilocal search for the defect's structures."]}}